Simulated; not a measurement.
{"formula": "Ba3Zr2S7", "space_group": "P4_2/mnm", "property": "relaxed structure and ground state", "method": {"name": "r²SCAN", "program": "VASP 6.6.1", "in_general": "The crystal is relaxed with density functional theory in VASP, a plane-wave PAW code, using r²SCAN, a meta-GGA functional, with spin. DFT starts from a learned potential's guess (PET-MAD or PET-OMat) where that lies near the starting structure, and from the starting structure too where the guess goes far. A few collinear magnetic orders are tried wherever a moment survives, and the relaxation keeps the starting symmetry unless such an order lowers it. All this is at 0 K, for perfectly ordered crystals, without zero-point energy, spin–orbit coupling, a Hubbard U or long-range dispersion forces. VASP gives the energies, forces and stresses, and our own optimiser moves the atoms and the cell, with the stress corrected for the finite cutoff."}, "values": {"volume_Å3_per_atom": 26.94, "density_g_per_cm3": 4.21, "formation_energy_eV_per_atom": -2.198, "cohesive_energy_eV_per_atom": 5.36, "band_gap_eV": 1.12, "least_direct_gap_eV": 1.21, "magnetic_order": "none"}, "structure": {"cell": {"a": 7.126, "c": 25.462}, "sites": [["Ba", "4f", 0.2456, 0.2456, 0], ["Ba", "8j", 0.2633, 0.2633, 0.1813], ["Zr", "8j", 0.2507, 0.2507, 0.4003], ["S", "4e", 0, 0, 0.1116], ["S", "4e", 0, 0, 0.4177], ["S", "4g", 0.208, 0.792, 0], ["S", "8h", 0, 0.5, 0.0957], ["S", "8j", 0.2164, 0.2164, 0.3022]], "relaxed_in": "r²SCAN", "starting_structure": "a measured one from the Crystallography Open Database", "before_relaxation": {"space_group": "P4_2/mnm", "cell": {"a": 7.057, "c": 25.371}, "sites": [["Ba", "4f", 0.2462, 0.2462, 0], ["Ba", "8j", 0.2605, 0.2605, 0.1815], ["Zr", "8j", 0.2503, 0.2503, 0.4002], ["S", "4e", 0, 0, 0.1089], ["S", "4e", 0, 0, 0.4159], ["S", "4g", 0.2141, 0.7859, 0], ["S", "8h", 0, 0.5, 0.0955], ["S", "8j", 0.2218, 0.2218, 0.302]]}}, "measured": ["Measured at 153 K: a = 7.057 Å and c = 25.371 Å (Hung et al., Acta Crystallographica C, 1997; COD 2006288). The relaxed volume is 2.3% larger. In the measured cell, the relaxed fractional coordinates put every atom within 0.07 Å of its measured place."], "notes_on_the_results": {"notes": ["Relaxed Ba₃Zr₂S₇: space group P4_2/mnm, 48 atoms in the primitive cell, 26.94 Å³ per atom, 4.21 g/cm³", "Neighbours: Ba1 has 12 S at 3.24 to 3.90 Å [BaS₁₂ cuboctahedron]. Ba2 has 9 S (7 at 3.11 to 3.47 and 2 at 3.92 Å). Zr has 6 S (3 at 2.52, 1 at 2.53 and 2 at 2.57 Å) [ZrS₆ octahedron]. S1 and S3 have 2 Zr at 2.53 to 2.57 Å (161 to 166° apart) and 4 Ba (2 at 3.19 to 3.24 and 2 at 3.77 to 3.90 Å). S2 and S4 have 2 Zr at 2.52 to 2.57 Å (160 to 175° apart) and 4 Ba at 3.31 to 3.51 Å. S5 has 1 Zr at 2.52 Å and 5 Ba (1 at 3.11, 2 at 3.26 and 2 at 3.92 Å).", "Formation energy: −2.198 eV per atom, from bcc Ba (space group Im-3m), ω-Zr (space group P6/mmm, lower in r²SCAN than its usual form) and orthorhombic S₈ (space group Fddd).", "Magnetism: no moments survive from a start with parallel spins.", "Band gap (r²SCAN): 1.12 eV, indirect, from M to Γ. The least direct gap is 1.21 eV, at Γ."]}, "run_times": {"this_calculation": ["The learned potential PET-MAD, first guess at the structure, which DFT may not use (48 atoms): 22 s on 4 vCPUs (AMD EPYC).", "VASP, r²SCAN single point, 2 runs (48 atoms): 11 min (9 k-points, spin-polarised, light settings) and 16 min (18 k-points) on 16 vCPUs (AMD EPYC).", "The learned potential PET-OMat, finite-difference Hessian to precondition DFT's relaxation (48 atoms): 13 s on 4 vCPUs (AMD EPYC).", "VASP, r²SCAN relaxation (48 atoms, 9 k-points, 5 steps): 42 min on 16 vCPUs (Intel Xeon).", "VASP, r²SCAN single point with band energies (48 atoms, 16 k-points, bands at 38 k-points): 48 min on 16 vCPUs (AMD EPYC).", "Together these used 31 vCPU-hours."]}}